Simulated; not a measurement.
{"series": "Mo on Nb's site in different crystals", "what_changes": "the host, in order of its band gap", "about": "These values are gathered from the members' own records, and the series may have further members that aren't given here. A pair of members is compared in the methods that have both. The methods disagree on it if two put it in opposite orders, each by more than any stated margin, and it's otherwise too close to tell if one is within that margin. Signs are counted likewise. A percentage is null where the mean size is within the margin. Agreement between methods doesn't show that they're right.", "quantities": [{"quantity": "the donor level, at which it stops being positive, in eV below the conduction-band bottom", "methods_and_checks": ["Each member is one guest atom in a supercell at one k-point, corrected for the cell's size, and usually by a larger cell in r²SCAN, which in narrow gaps has four. With VASP its structures were searched for in PBEsol and relaxed in r²SCAN, with rVV10 where that is named. The hybrids HSE06 and DD-RSH-CAM, in our DFT code, start mainly from those and from each other's, and r²SCAN's levels are set against HSE06's band edges, so the three aren't independent. Spin–orbit coupling is left out. Where an element has several sites, members may be on different ones. A value that isn't settled is left out, and the members' own records have further doubts. On 104 measured levels r²SCAN was 14% of the gap off on average, which passed our mark. It missed on 3d metals on a site and in Ge. On 105 measured levels HSE06 was 13% of the gap off on average, which passed our mark. It missed on 3d metals on a site, on interstitials and in Ge. On 98 measured levels DD-RSH-CAM was 16% of the gap off on average, which passed our mark. It missed on 3d metals on a site, on interstitials, in Ge, on single acceptors, on interstitial hydrogen and on 3d metals. The tests of the method as it's run here weren't blind: the calculation, and our rules for which values count, were refined after results on those cases had been seen, though nothing was fitted to them. In earlier blind tests against measurement, all three passed our mark on hydrogen and missed it on single donors, and r²SCAN passed it on 3d metals and missed it on single acceptors. A level in the gap is never negative, so the tally of signs says nothing here."], "members": [{"member": "Nb2O5 (C2/c)", "r²SCAN": 0.92, "HSE06": 1.17, "DD-RSH-CAM": 1.57}, {"member": "LiNbO3 (R3c)", "r²SCAN": 1.3, "HSE06": 1.57, "DD-RSH-CAM": 2.15}], "agreement": {"margin": 0.05, "all methods": {"on_each_member's_sign": {"agree": 2, "disagree": 0}, "on_each_pair's_order": {"agree": 1, "disagree": 0}}, "HSE06 against r²SCAN": {"on_each_member's_sign": {"agree": 2, "disagree": 0}, "on_each_pair's_order": {"agree": 1, "disagree": 0}, "mean_difference": 0.26, "mean_absolute_difference_as_percent_of_the_mean_size": 23.4, "mean_absolute_difference_in_changes_between_members_as_percent_of_their_mean_size": 5.3}, "DD-RSH-CAM against r²SCAN": {"on_each_member's_sign": {"agree": 2, "disagree": 0}, "on_each_pair's_order": {"agree": 1, "disagree": 0}, "mean_difference": 0.75, "mean_absolute_difference_as_percent_of_the_mean_size": 67.6, "mean_absolute_difference_in_changes_between_members_as_percent_of_their_mean_size": 52.6}}}, {"quantity": "the acceptor level, at which it turns negative, in eV above the valence-band top", "methods_and_checks": ["Each member is one guest atom in a supercell at one k-point, corrected for the cell's size, and usually by a larger cell in r²SCAN, which in narrow gaps has four. With VASP its structures were searched for in PBEsol and relaxed in r²SCAN, with rVV10 where that is named. The hybrids HSE06 and DD-RSH-CAM, in our DFT code, start mainly from those and from each other's, and r²SCAN's levels are set against HSE06's band edges, so the three aren't independent. Spin–orbit coupling is left out. Where an element has several sites, members may be on different ones. A value that isn't settled is left out, and the members' own records have further doubts. On 104 measured levels r²SCAN was 14% of the gap off on average, which passed our mark. It missed on 3d metals on a site and in Ge. On 105 measured levels HSE06 was 13% of the gap off on average, which passed our mark. It missed on 3d metals on a site, on interstitials and in Ge. On 98 measured levels DD-RSH-CAM was 16% of the gap off on average, which passed our mark. It missed on 3d metals on a site, on interstitials, in Ge, on single acceptors, on interstitial hydrogen and on 3d metals. The tests of the method as it's run here weren't blind: the calculation, and our rules for which values count, were refined after results on those cases had been seen, though nothing was fitted to them. In earlier blind tests against measurement, all three passed our mark on hydrogen and missed it on single donors, and r²SCAN passed it on 3d metals and missed it on single acceptors. A level in the gap is never negative, so the tally of signs says nothing here."], "members": [{"member": "Nb2O5 (C2/c)", "r²SCAN": 3.56, "HSE06": 3.47, "DD-RSH-CAM": 3.81}, {"member": "LiNbO3 (R3c)", "r²SCAN": 3.9, "HSE06": 3.8, "DD-RSH-CAM": 4.28}], "agreement": {"margin": 0.05, "all methods": {"on_each_member's_sign": {"agree": 2, "disagree": 0}, "on_each_pair's_order": {"agree": 1, "disagree": 0}}, "HSE06 against r²SCAN": {"on_each_member's_sign": {"agree": 2, "disagree": 0}, "on_each_pair's_order": {"agree": 1, "disagree": 0}, "mean_difference": -0.095, "mean_absolute_difference_as_percent_of_the_mean_size": 2.5, "mean_absolute_difference_in_changes_between_members_as_percent_of_their_mean_size": 2.9}, "DD-RSH-CAM against r²SCAN": {"on_each_member's_sign": {"agree": 2, "disagree": 0}, "on_each_pair's_order": {"agree": 1, "disagree": 0}, "mean_difference": 0.315, "mean_absolute_difference_as_percent_of_the_mean_size": 8.4, "mean_absolute_difference_in_changes_between_members_as_percent_of_their_mean_size": 38.2}}}, {"quantity": "formation energy from the elements at 0 K, with the Fermi level in mid-gap, in eV", "methods_and_checks": ["The guest comes from its element at 0 K, and any atom that it replaces returns to its own, so no compound limits their chemical potentials. The Fermi level is in the middle of HSE06's gap, and each method has its own lowest charge there. The elements have r²SCAN's structures and magnetic orders in each method, but for weak moments and moves worth under 0.05 eV, and any change that r²SCAN found in a larger supercell is added in each. Unless it's noted otherwise, the r²SCAN and rev-vdW-DF2 values are VASP's, shifted by our DFT code's difference from it on single points in r²SCAN. The HSE06 value comes from the same code and supercells as its levels, with no dispersion forces. The rev-vdW-DF2 value comes from single points in VASP on r²SCAN's structures and spins, at each charge within 0.5 eV of the lowest in r²SCAN. HSE06's and rev-vdW-DF2's formation energies haven't been checked against measurements."], "members": [{"member": "Nb2O5 (C2/c)", "note": "HSE06's value rests on elemental Mo and Nb, and a hybrid is poorly suited to a metal with partly filled d bands. The shift of VASP's values is 0.70 eV upwards.", "r²SCAN": 2.07, "HSE06": 2.36, "rev-vdW-DF2": 1.95}, {"member": "LiNbO3 (R3c)", "note": "HSE06's value rests on elemental Mo and Nb, and a hybrid is poorly suited to a metal with partly filled d bands. The shift of VASP's values is 0.64 eV upwards.", "r²SCAN": 2.17, "HSE06": 2.48, "rev-vdW-DF2": 2.04}], "agreement": {"margin": 0.1, "all methods": {"on_each_member's_sign": {"agree": 2, "disagree": 0}, "on_each_pair's_order": {"agree": 0, "disagree": 0, "too_close_to_tell": 1}}, "HSE06 against r²SCAN": {"on_each_member's_sign": {"agree": 2, "disagree": 0}, "on_each_pair's_order": {"agree": 0, "disagree": 0, "too_close_to_tell": 1}, "mean_difference": 0.3, "mean_absolute_difference_as_percent_of_the_mean_size": 14.2, "mean_absolute_difference_in_changes_between_members_as_percent_of_their_mean_size": 20.0}, "rev-vdW-DF2 against r²SCAN": {"on_each_member's_sign": {"agree": 2, "disagree": 0}, "on_each_pair's_order": {"agree": 0, "disagree": 0, "too_close_to_tell": 1}, "mean_difference": -0.125, "mean_absolute_difference_as_percent_of_the_mean_size": 5.9, "mean_absolute_difference_in_changes_between_members_as_percent_of_their_mean_size": 10.0}}}]}